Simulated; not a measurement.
{"formula": "AgBSe2", "space_group": "C2/c", "property": "band gap", "method": {"name": "HSE06, without phonons or spin–orbit coupling, but for the values that name the coupling", "program": "dft", "known_error": "In our tests on 80 compounds of Cu or Ag, HSE06 missed the measured gap by 0.35 eV on average, and was usually too narrow."}, "notes": ["HSE06's band edges were sought on its k-mesh, at points where the ground state's bands lie at or near their edges, and where its own levels pointed to a narrower gap. So a place that symmetry doesn't fix is usually taken from those bands, and is only rough.", "Coordinates of k are in the reciprocal axes of the conventional cell."], "caution": "The crystal's structure or ground state is in some doubt; see the notes after the results.", "values": {"band_gap_eV": 1.72, "gap_type": "indirect", "valence_top_at": "near k = (0.06, 1, 0.03)", "conduction_bottom_at": "near k = (0.11, 0, −0.51)", "least_direct_gap_eV": 2.16, "least_direct_gap_at": "Γ", "band_gap_with_spin_orbit_eV": 1.72}, "structure": {"cell": {"a": 7.911, "b": 8.228, "c": 5.551, "beta": 122.29}, "sites": [["Ag", "4e", 0, 0.0558, 0.25], ["B", "4e", 0, 0.5088, 0.25], ["Se", "8f", 0.1677, 0.3724, 0.1419]], "relaxed_in": "r²SCAN", "starting_structure": "a calculated one from the Alexandria database"}, "ground_state": {"method": "r²SCAN", "program": "dft", "energy_above_hull_meV_per_atom": 85, "band_gap_eV": 1.22, "magnetic_order": "none"}, "notes_on_the_results": {"notes": ["Spin–orbit coupling doesn't change the gap in r²SCAN on this structure, and so is taken not to change HSE06's.", "The remaining notes are on the crystal's structure and ground state.", "Another structure of this formula, one built by analogy with a form of CuBSe₂, in space group I-42d, lies 32 meV per atom below the crystal."]}, "run_times": {"this_property": ["HSE06 single point with band energies (8 atoms, 100 k-points, bands at 6 k-points): 33 s on 16 vCPUs (Intel Xeon).", "r²SCAN+SOC single point with band energies (8 atoms, 60 k-points, with a search for the band edges over many further k-points): 22 s on 16 vCPUs (Intel Xeon).", "Together these used 15 vCPU-minutes.", "Of these, the runs added for a study of the band edges with spin–orbit coupling (methods run: r²SCAN+SOC) used 5.9 vCPU-minutes.", "A calculation may also rest on runs that weren't added for it."]}}